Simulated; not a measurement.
{"formula": "GaAlO3", "space_group": "C2/m", "property": "thermal expansion", "method": {"name": "the quasi-harmonic approximation to first order (Grüneisen's relation), by finite displacements in r²SCAN", "program": "The DFT code for the forces and stresses, with our own scripts for the phonons and their sums", "known_error": "In our test of r²SCAN on 31 insulators without moments, mostly simple and all bonded in three dimensions, the mean coefficient near 300 K was typically 9% from the measured one, and nine in ten were within 20%, while the seven whose axes were compared, all uniaxial, were typically 1 × 10⁻⁶/K off along an axis and 4 at worst, which a crystal that expands more may exceed."}, "notes": ["The phonons are frozen waves at 3 special wavevectors, in supercells of up to 20 atoms, with the crystal pulled and pushed by up to 0.8%.", "The modes and the stiffness are kept as at 0 K, so above 300 K a real crystal's coefficient usually rises further than these do.", "The full quasi-harmonic approximation, which lets the crystal soften as it swells and here, as a simplification, takes each frequency as a straight line in the strain, tends to overshoot in insulators.", "The listed modes are at the volume of 0 K, and their Grüneisen parameters are for pressure from all sides. A single mode's is less sure than a group's, above all at a low frequency.", "Left out are defects, melting and other changes of phase, and any anharmonicity beyond the modes' shift with strain.", "A mean coefficient is over the directions, and at one temperature unless a range is named. The bulk moduli are Reuss's bound. Those at 0 and 300 K are the static lattice's at those temperatures' volumes, so they have only the softening that comes from swelling. The modes are grouped by frequency, and their Grüneisen parameters are weighted by heat capacity. Those, the thermal pressures and any compliances are at the volume of 0 K with zero-point motion, and the mean coefficient is the thermal pressure over three times the modulus there.", "Wavevectors q are in the reciprocal axes of the conventional cell.", "The remaining notes are on the crystal's structure and ground state.", "The gap in r²SCAN is typically 20 to 30% too narrow, by our tests."], "caution": "Some of these results are doubtful; see the notes after them.", "structure": {"cell": {"a": 12.003, "b": 2.954, "c": 5.724, "beta": 104.26}, "sites": [["Ga", "4i", 0.0915, 0, 0.2969], ["Al", "4i", 0.3399, 0, 0.1816], ["O", "4i", 0.1651, 0, 0.6174], ["O", "4i", 0.1751, 0, 0.0611], ["O", "4i", 0.4988, 0, 0.2409]], "relaxed_in": "r²SCAN", "starting_structure": "an ordered model of a disordered alloy, made by putting other elements into a structure from the Materials Project or the Crystallography Open Database and relaxing it with the learned potential PET-OMat"}, "values": {"mean_linear_expansion_at_300_K_1e-6_per_K": 4.6, "expansion_by_axis_at_300_K_1e-6_per_K": {"a": 2.6, "b": 5.8, "c": 5.9}, "principal_expansions_at_300_K_1e-6_per_K": [2.2, 5.8, 5.9], "mean_linear_expansion_by_temperature_1e-6_per_K": {"100 K": null, "200 K": 3.0, "300 K": 4.6, "400 K": 5.6, "500 K": 6.1, "700 K": 6.7, "1000 K": 7.0, "1300 K": 7.2}, "mean_linear_expansion_from_300_to_1000_K_1e-6_per_K": 6.4, "fully_quasi_harmonic_expansion_at_300_K_1e-6_per_K": 4.7, "mean_gruneisen_parameter_at_300_K": 0.91, "mean_frequency_by_third_of_the_modes_cm-1": {"lowest": 214, "middle": 430, "highest": 682}, "gruneisen_parameter_by_third_of_the_modes": {"lowest": 0.5, "middle": 1.2, "highest": 1.3}, "part_of_mean_expansion_by_third_of_the_modes_1e-6_per_K": {"lowest": 1.2, "middle": 2.1, "highest": 1.4}, "thermal_pressure_at_300_K_MPa_per_K": 2.6, "zero_point_swelling_percent_of_volume": 0.8, "volume_at_300_K_Å3_per_atom": 9.93, "density_at_300_K_g_per_cm3": 4.84, "static_bulk_modulus_GPa": 192, "bulk_modulus_at_0_K_GPa": 188, "bulk_modulus_at_300_K_GPa": 187, "heat_capacity_at_constant_pressure_at_300_K_J_per_K_mol_atoms": 17.2, "specific_heat_at_300_K_J_per_g_K": 0.595, "calculated_wavevectors": [{"at": "q = (0, 0, 1/2)", "percent_of_zone": 25.0, "modes_as_cm-1_and_gruneisen_parameter": [[93, 2.4], [100, -0.4], [103, -0.6], [157, 0.7], [186, 0.11], [191, 0.89], [226, 1.11], [229, 1.22], [256, -0.24], [258, 0.73], [315, 1.3], [338, 2.4], [381, -0.01], [394, 1.81], [396, 0.7], [396, 1.4], [496, 1.22], [500, 1.42], [502, 1.33], [510, 1.13], [512, 1.21], [556, 1.74], [657, 0.93], [657, 0.91], [663, 1.41], [688, 1.46], [741, 1.43], [741, 1.31], [777, 1.08], [839, 1.0]]}, {"at": "q = (1, 0, 1/2)", "percent_of_zone": 25.0, "modes_as_cm-1_and_gruneisen_parameter": [[81, 0.3], [101, -1.1], [124, -0.7], [168, -0.5], [174, 1.01], [192, 0.11], [214, 0.92], [223, 1.81], [273, 1.09], [280, 0.66], [336, 2.43], [343, 1.05], [367, 0.3], [370, 0.58], [393, 1.37], [405, 1.61], [469, 1.53], [474, 1.22], [501, 1.34], [502, 1.41], [524, 0.86], [554, 1.6], [649, 1.31], [657, 0.93], [657, 0.91], [661, 1.51], [753, 1.43], [759, 1.24], [812, 1.14], [834, 1.04]]}, {"at": "q = (1/2, 1/2, 1/2)", "percent_of_zone": 50.0, "modes_as_cm-1_and_gruneisen_parameter": [[153, -0.3], [166, -0.2], [207, 0.54], [207, 0.46], [248, 0.81], [253, 0.72], [282, 0.6], [308, 0.77], [316, 1.48], [320, 0.69], [337, 0.78], [348, 0.38], [407, 1.52], [415, 1.05], [425, 1.44], [438, 1.3], [482, 1.6], [503, 1.31], [530, 1.24], [530, 1.29], [562, 1.34], [596, 0.98], [635, 1.4], [642, 1.38], [688, 1.57], [695, 1.45], [727, 1.27], [736, 1.14], [747, 1.01], [761, 0.92]]}]}, "ground_state": {"method": "r²SCAN", "program": "dft", "energy_above_hull_meV_per_atom": 2, "magnetic_order": "none"}, "notes_on_the_results": {"notes": ["As a check, a set that samples the zone more coarsely (one special wavevector, in a supercell of 20 atoms) gives a mean coefficient of 4.6 × 10⁻⁶/K and a mean Grüneisen parameter of 0.92. In one direction the two sets' coefficients differ by up to 0.9 × 10⁻⁶/K. Both sets were chosen by the learned potentials PET-OMAD and PET-MAD, which give 5.5 and 5.5 × 10⁻⁶/K for the mean coefficient, on structures that the potentials relaxed and DFT didn't.", "At 100 K these wavevectors give a mean coefficient of 0.8 × 10⁻⁶/K, which may be far off and isn't counted as a result, since they stand poorly for the lowest modes.", "In the coarser set of wavevectors, the Grüneisen parameters of the groups of modes differ by up to 0.06, and their mean frequencies by up to 12%.", "Modes with a negative Grüneisen parameter cancel 6% of what the rest adds to the mean coefficient. In the coarser set that share is 6%.", "In so low a symmetry the expansion's principal directions needn't be the cell's axes. That of the lowest coefficient lies at 19° to a, 90° to b and 85° to c, and that of the highest at 71° to a, 90° to b and 5° to c. At the rate that holds at 300 K, β changes by +0.08° for each 1000 K.", "In DFT the crystal has no imaginary mode at the wavevectors that were calculated for these numbers, near the volume that zero-point motion gives it. It is stable throughout the zone in the learned potentials PET-OMAD, PET-MAD and PET-OMat, on structures that the potentials relaxed and DFT didn't.", "A separate calculation of its harmonic spectrum, by frozen waves, found no imaginary mode at its own wavevectors."]}, "run_times": {"this_property": ["The learned potential PET-OMAD, relaxation, and quasi-harmonic phonons in supercells (10-atom unit cell): 4.6 min on 4 vCPUs (Intel Xeon).", "The learned potential PET-MAD, relaxation, and quasi-harmonic phonons in supercells (10-atom unit cell): 4.8 min on 4 vCPUs (Intel Xeon).", "The learned potential PET-OMat, relaxation, and quasi-harmonic phonons in supercells (10-atom unit cell): 4.4 min on 4 vCPUs (Intel Xeon).", "r²SCAN single point, 468 runs: from 5 s (10 atoms, 270 k-points) to 29 s (20 atoms, 56 k-points) on 4 vCPUs, summing to 2.1 h.", "Together these used 9.4 vCPU-hours."]}}